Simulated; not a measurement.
{"formula": "K3Ac2ScS6", "space_group": "C2/m", "property": "refractive index and optical absorption", "method": {"name": "r²SCAN+rVV10 by independent particles, moved to HSE06's gap, without excitons, local fields, phonons or spin–orbit coupling", "program": "dft", "known_error": "In our tests on 54 crystals with direct gaps over 1.2 eV, it missed the refractive index measured below the gap by 3% on average, while Abbe numbers were about a quarter too high, and absorption near the edge was often only half the measured."}, "notes": ["The onsets share the error of HSE06's gap. In our tests on 150 semiconductors to which it gave 1 to 4 eV, HSE06 missed the measured gap by 0.3 eV on average, and was up to about 1 eV too narrow in ionic ones.", "Coordinates of k are in the reciprocal axes of the conventional cell.", "The remaining notes are on the crystal's structure and ground state.", "The gap in r²SCAN+rVV10 is typically 20 to 30% too narrow, by our tests."], "caution": "Some of these results are doubtful; see the notes after them.", "structure": {"cell": {"a": 7.307, "b": 12.66, "c": 7.684, "beta": 108.58}, "sites": [["K", "2a", 0, 0, 0], ["K", "4g", 0, 0.3327, 0], ["Sc", "2d", 0, 0.5, 0.5], ["Ac", "4h", 0, 0.1665, 0.5], ["S", "4i", 0.2679, 0, 0.7072], ["S", "8j", 0.2209, 0.3488, 0.7089]], "relaxed_in": "r²SCAN+rVV10", "starting_structure": "a calculated one from the Alexandria database"}, "values": {"refractive_index_at_long_wavelengths": 2.13, "electronic_permittivity": 4.54, "refractive_index_at_589_nm": 2.23, "refractive_index_at_589_nm_by_polarisation": {"perpendicular to the ab plane": 2.14, "along b": 2.27, "along a": 2.28}, "birefringence_at_long_wavelengths": 0.107, "birefringence_at_589_nm": 0.135, "abbe_number": 15, "onset_of_direct_absorption_at_1_per_μm_eV": 3.66, "onset_above_band_gap_eV": 0.23, "onset_of_direct_absorption_at_10_per_μm_eV": 3.84, "direct_absorption_at_589_nm_per_μm": 0, "efficiency_of_an_ideal_solar_cell_0.5_μm_thick_by_direct_absorption_percent": 0.7}, "ground_state": {"method": "r²SCAN+rVV10", "program": "dft", "energy_above_hull_meV_per_atom": 43, "magnetic_order": "none"}, "notes_on_the_results": {"notes": ["Every transition is moved up by 0.68 eV, which makes the least direct gap 3.61 eV, as in HSE06. The band gap in HSE06 is 3.43 eV, and without phonons nothing is absorbed between the two.", "The transition across r²SCAN+rVV10's least direct gap, at the zone-boundary point k = (0, 1, 0), is weak: its Kane energy 2|p|²/m is 0.08 eV, as a mean over polarisations. That is summed over the 2 transitions within about 0.03 eV of the lowest. The first transition at that point whose mean Kane energy is 1 eV or more lies 0.07 eV higher.", "Some polarisation reaches 1 per μm at 3.64 eV, and at 3.76 eV all of them do, a spread of 0.12 eV. The first polarisation lies along b and the last perpendicular to the ab plane, 90° apart.", "Up to 11 eV, the mean ε₂, smoothed by 0.1 eV, has peaks of 5.7 at 4.3 eV, 4.4 at 5.2 eV, 6.1 at 7.6 eV and 5.7 at 9.0 eV.", "Spin–orbit coupling, which is left out, narrows the least direct gap by 0.08 eV, and may move the onsets by as much."]}, "run_times": {"this_property": ["HSE06 single point with band energies (12 atoms, 30 k-points, bands at 5 k-points): 44 s on 16 vCPUs (Intel Xeon).", "r²SCAN+rVV10 single point with independent-particle optics, 2 runs (12 atoms, 60 k-points): 72 s (1 k-point for the optics, 55 empty bands) and 17 min (90 empty bands, k·p interpolation between the k-points) on 4 vCPUs (Intel Xeon).", "Together these used 85 vCPU-minutes."]}}